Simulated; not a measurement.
{"formula": "CaCo(CO3)2", "space_group": "R-3", "property": "electronic permittivity and Born charges", "method": {"name": "HSE06 perturbation theory, with the ions held, on the structure from r²SCAN+U (U = 2.3 eV on Co), in its magnetic order and averaged over that order's domains", "program": "dft", "known_error": "In our tests of HSE06 on 15 magnetic insulators, beside four in which it gave no value or didn't finish, the electronic permittivity was typically 6% from the measured one, and no crystal's mean error was much over 10%, except in two compounds of Eu, whose values were 20 and 51% too high."}, "notes": ["The indices and the reflectance, at normal incidence, hold well below the gap and above the vibrations, and the polarisability is by Clausius and Mossotti's relation. A single permittivity is a mean over directions, and the single index and the reflectance follow from the mean electronic permittivity. The principal indices are listed lowest first, and the birefringence is their spread.", "Tensors have x along a and y in the plane of a and b, and a Born tensor is that of the atom at its site's listed position, with a row for each direction of the field.", "The structure's stability wasn't tested in HSE06.", "The remaining notes are on the crystal's structure and ground state.", "In our tests on oxides, the gap in r²SCAN with a U missed measured ones by 0.5 eV on average, and was about as often too wide as too narrow.", "r²SCAN+U can choose the wrong magnetic order, or give one to a crystal that really has none."], "structure": {"cell": {"a": 4.83, "c": 15.932}, "sites": [["Ca", "3a", 0, 0, 0], ["Co", "3b", 0, 0, 0.5], ["C", "6c", 0, 0, 0.2423], ["O", "18f", 0.0244, 0.2775, 0.2434]], "relaxed_in": "r²SCAN+U (U = 2.3 eV on Co)", "starting_structure": "a calculated one from the Alexandria database"}, "values": {"electronic_permittivity": 2.87, "refractive_index": 1.69, "principal_refractive_indices": [1.556, 1.758, 1.758], "birefringence": 0.202, "reflectance_below_the_gap": 0.066, "electronic_polarisability_Å3_per_formula_unit": 9.83, "electronic_permittivity_tensor": [[3.09, 0, 0], [0, 3.09, 0], [0, 0, 2.42]], "born_charges_e": [{"site": "Ca", "mean": 2.5, "tensor": [[2.46, 0.17, 0], [-0.17, 2.46, 0], [0, 0, 2.59]]}, {"site": "Co", "mean": 2.35, "tensor": [[2.48, -0.24, 0], [0.24, 2.48, 0], [0, 0, 2.11]]}, {"site": "C", "mean": 2.37, "tensor": [[3.36, 0.19, 0], [-0.19, 3.36, 0], [0, 0, 0.39]]}, {"site": "O", "mean": -1.6, "tensor": [[-1.44, 0.46, 0.21], [0.57, -2.45, 0.13], [0.18, 0.1, -0.91]]}]}, "ground_state": {"method": "r²SCAN+U", "program": "dft", "energy_above_hull_meV_per_atom": 3, "magnetic_order": "antiferromagnetic"}, "run_times": {"this_property": ["HSE06 single point (20 atoms, 18 k-points, spin-polarised): 2.6 min on 16 vCPUs (AMD EPYC).", "HSE06 DFPT permittivity and Born charges with their ground state (20 atoms, 18 k-points, further k-points of its own for the field's response, spin-polarised): 4.1 min on 16 vCPUs (AMD EPYC).", "Together these used 1.8 vCPU-hours."]}}